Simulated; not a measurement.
{"formula": "Sr4As", "space_group": "Pm-3m", "property": "optical response and colour of a metal", "method": {"name": "r²SCAN+rVV10", "program": "dft", "known_error": "In our tests on 21 metals, its reflectance near 633 nm missed the measured one by 4 percentage points in the median, but by 19 to 28 in copper, TiN and AuAl₂, and in an earlier test by 38 in VN."}, "notes": ["The spectrum is that of independent particles, without local fields or spin–orbit coupling. The free electrons' damping isn't calculated, but taken as 0.1 eV. The transitions between bands are smeared by 0.1 eV, and their lifetimes, which would smooth peaks and dips, are left out.", "A reflectance is a flat surface's at normal incidence, and the colour is that of its mirror reflection in daylight. They and ε are means over polarisations. The film is free-standing and has that mean ε, and the sunlight is AM1.5G. The sphere is far smaller than the wavelength, and a value for a range is a mean over photon energy. The dip is the lowest clear local minimum from 390 to 750 nm, and its place is only rough.", "These are the figures of the magnetic order that is given, and can change much with that order. The plasma energy and colour can be far off if the moments are false.", "The lowest plasmon is taken as the first energy at which ε₁ rises through zero with an ε₂ under 2, or under 5 if that zero is sharp. The strongest peak of energy loss can lie far higher."], "caution": "The crystal's structure or ground state is in some doubt; see the notes after the results.", "structure": {"cell": {"a": 6.17}, "sites": [["Sr", "1a", 0, 0, 0], ["Sr", "3c", 0, 0.5, 0.5], ["As", "1b", 0.5, 0.5, 0.5]], "relaxed_in": "r²SCAN+rVV10", "starting_structure": "a calculated one from the Alexandria database"}, "values": {"unscreened_plasma_energy_of_free_electrons_eV": 1.57, "lowest_plasmon_eV": 4.26, "interband_onset_eV": null, "width_of_clear_window_above_plasmon_eV": 0.0, "reflectance_percent": {"450 nm": 38, "550 nm": 35, "633 nm": 32, "650 nm": 33}, "permittivity_at_633_nm": {"ε1": 0.83, "ε2": 6.2}, "dip_in_reflectance": {"wavelength_nm": 600, "reflectance_percent": 31}, "interband_ε2": {"0.5 eV": 25, "0.75 eV": 22, "1 eV": 16, "1.25 eV": 15, "1.5 eV": 8.7, "2 eV": 6.2, "3 eV": 4.6, "5 eV": 2.1}, "colour_CIELAB": {"L*": 66, "a*": -5, "b*": -4, "C*": 7}, "sunlight_absorbed_by_an_opaque_piece_percent": 57, "daylight_through_a_10_nm_film_percent": 50, "absorption_of_a_small_sphere_in_water_um2_per_um3": {"400 to 700 nm": 34, "700 to 1350 nm": 14}, "mean_interband_ε2_from_800_to_2500_nm": 17}, "ground_state": {"method": "r²SCAN+rVV10", "program": "dft", "energy_above_hull_meV_per_atom": 115, "magnetic_order": "ferromagnetic", "kind_of_order_is_decided_in_this_method": false}, "notes_on_the_results": {"notes": ["The mean ε₁ first rises through zero at 0.55 eV, but with an ε₂ of 25 that is too damped to count as a plasmon. The lowest zero that is sharp, or has little loss, is the plasmon at 4.26 eV.", "Up to 8 eV, the mean ε₂ of the transitions between bands has local peaks of 8.2 at 2.3 eV, 3.2 at 5.6 eV and 3.5 at 6.5 eV. It is already over 1 at 0.3 eV, the lowest energy that is looked at, so no onset is given. It is over 1 at the plasmon, so no clear window, in which it would stay under 1, opens there.", "Between 0.5 and 5 eV, a small sphere of it in water absorbs with its most prominent peak at 3.95 eV, where its cross-section for each volume is 89 μm² per μm³ and ε is −1.2 + 2.2i. The sphere's plasmon needs ε₁ near −3.5 and a small ε₂.", "The remaining notes are on the crystal's structure and ground state.", "The magnetic order is undecided, since the lowest states are too close to rank with confidence. DFT often gives a metal weak moments that the real one lacks, so this one's may not be real."]}, "run_times": {"this_property": ["r²SCAN+rVV10 single point with independent-particle optics (5 atoms, 8×8×8 k-mesh, 110 bands, k·p interpolation between the k-points, spin-polarised): 38 s on 4 vCPUs (AMD EPYC)."]}}